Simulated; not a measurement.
{"formula": "SbAsO3", "space_group": "P2_1/c", "property": "point defect", "of": {"defect": "V on As's site"}, "method": {"name": "HSE06 supercell at one k-point, with the atoms held where r²SCAN+rVV10 left them after a search in PBEsol, and corrected for its size", "program": "VASP 6.6.1, with our DFT code for the band gap and the permittivities, and pydefect 0.10.1 for the correction", "known_error": "Twelve levels of V to Ni in five semiconductors, none an oxide or halide, lay 0.2 eV too near the valence band on average and up to 0.75."}, "notes": ["Charges from +2 to −4 were calculated, in a supercell of 80 atoms whose images lie 10.2 Å apart. There, at one mean-value k-point, away from Γ, VASP relaxed 37 defect structures with PBEsol, and then, with r²SCAN+rVV10, the best at each charge that the defect held. A relaxation stops, often at its first step in the second functional, once it is predicted to gain under 4 meV more in the first or 8 meV in the second, and that gain is counted. One that runs out of steps may have up to 50 meV left. The size correction (after Kumagai and Oba) uses a static permittivity of 7.3 to 11.3 by axis.", "Where V has a partly filled d or f shell, its levels are less sure, since its structures and spins come from semilocal functionals, and a hybrid too can misplace such a shell.", "Only the nearest neighbours are listed, so longer bonds may be left out.", "The remaining notes are on the crystal's structure and ground state.", "The gap in r²SCAN+rVV10 is typically 20 to 30% too narrow, by our tests."], "caution": "Some of these results are doubtful; see the notes after them.", "values": {"host_band_gap_eV": 4.5, "stable_charges": [2, 1, 0, -1, -2, -4], "transition_levels": [{"charges": "+2/+1", "above_valence_band_eV": 0.85, "below_conduction_band_eV": 3.65}, {"charges": "+1/0", "above_valence_band_eV": 1.7, "below_conduction_band_eV": 2.8}, {"charges": "0/-1", "above_valence_band_eV": 3.32, "below_conduction_band_eV": 1.18}, {"charges": "-1/-2", "above_valence_band_eV": 3.72, "below_conduction_band_eV": 0.78}, {"charges": "-2/-4", "above_valence_band_eV": 3.97, "below_conduction_band_eV": 0.53}]}, "structure": {"cell": {"a": 4.553, "b": 13, "c": 6.735, "beta": 127.26}, "sites": [["Sb", "4e", 0.1846, 0.1444, 0.1772], ["As", "4e", 0.2801, 0.094, 0.7442], ["O", "4e", 0.0162, 0.5935, 0.6658], ["O", "4e", 0.1369, 0.2102, 0.5687], ["O", "4e", 0.3452, 0.6396, 0.4526]], "relaxed_in": "r²SCAN+rVV10", "starting_structure": "a measured one from the Crystallography Open Database"}, "ground_state": {"method": "r²SCAN+rVV10", "program": "our DFT code", "energy_above_hull_meV_per_atom": 0, "magnetic_order": "none"}, "notes_on_the_results": {"notes": ["VASP then ran HSE06 on seven of the defect's structures and on the perfect cell, with the atoms held. Those are the states that were stable in r²SCAN or might become so, with any other spin that lay lowest in PBEsol but that neither of the two could hold, and the hybrid hasn't tested any other charge. The valence-band top is the perfect cell's highest level, moved by r²SCAN's step from its k-point to the true top, and the gap of 4.5 eV is HSE06's by our DFT code. These values leave out spin–orbit coupling, which narrows the ground state's gap by 0.03 eV.", "As the Fermi level rises through the gap, the defect's charge goes from +2 to +1, then 0, then −1, then −2, then −4. (+2/+1) lies 0.85 eV above the valence-band top and 3.65 eV below the conduction-band bottom. (+1/0) lies 1.70 eV above the valence-band top and 2.80 eV below the conduction-band bottom. (0/−1) lies 3.32 eV above the valence-band top and 1.18 eV below the conduction-band bottom. (−1/−2) lies 3.72 eV above the valence-band top and 0.78 eV below the conduction-band bottom. (−2/−4) lies 3.97 eV above the valence-band top and 0.53 eV below the conduction-band bottom. It takes more than one electron at once (negative U), and there the charge −3 lies 0.37 eV higher.", "Counting from the valence-band top, the study from r²SCAN+rVV10's energies, in the same gap, has (+2/+1) at 1.27 eV; (+1/0) at 1.99 eV; (0/−1) at 3.34 eV; (−1/−2) at 3.43 eV; (−2/−4) at 3.84 eV.", "At a charge of +2, it has 4 O at 1.67 to 1.90 Å, where As had 3 O at 1.79 Å, and lies 0.6 Å off the site, and one O atom has moved 1.0 Å towards the defect's site. At a charge of +1, with one unpaired electron and 89% of the atoms' spin on one V, it has 3 O at 1.72 to 1.79 Å, where As had 3 O at 1.79 Å, and lies 0.6 Å off the site. At a charge of 0, with two unpaired electrons and 93% of the atoms' spin on one V, it has 4 O at 1.81 to 2.14 Å, where As had 3 O at 1.79 Å, and lies 0.5 Å off the site. At a charge of −1, with three unpaired electrons and 94% of the atoms' spin on one V, it has 3 O at 1.94 to 1.96 Å, where As had 3 O at 1.79 Å. At a charge of −2, with two unpaired electrons and 92% of the atoms' spin on one V, it has 3 O at 1.90 Å, where As had 3 O at 1.79 Å, and one As atom has moved 0.9 Å towards the defect's site.", "At a charge of +2, HSE06 leaves a force of 1.0 eV/Å, net of any in the perfect cell, on an atom, so that state might gain up to some tenths of an eV by relaxing.", "In r²SCAN another spin lay about as low at a charge of −1. The hybrid may not have been run with that spin, so such a charge may be more stable than it seems here.", "HSE06 often makes so wide a gap too narrow, by a few tenths of an eV or, in the widest, by over 2 eV, so levels may lie further from one edge or both than is given, and one just inside the true gap may be missed."]}, "run_times": {"this_property": ["Our DFT code, r²SCAN single point (20 atoms, 30 k-points): 13 s on 4 vCPUs (AMD EPYC).", "Our DFT code, r²SCAN single point (20 atoms, 112 k-points): 9 s on 16 vCPUs (AMD EPYC).", "Our DFT code, r²SCAN single point with band energies, 2 runs (20 atoms, 30 k-points): 9 s (bands at 48 k-points) and 10 s (bands at 83 k-points) on 16 vCPUs (AMD EPYC).", "Our DFT code, r²SCAN single point with band energies, 2 runs (20 atoms): 17 s (30 k-points, bands at 20 k-points) and 18 s (72 k-points, bands at 4 k-points) on 4 vCPUs (AMD EPYC).", "Our DFT code, HSE06 single point with band energies (20 atoms, 16 k-points, bands at 3 k-points): 73 s on 16 vCPUs (AMD EPYC).", "Our DFT code, r²SCAN DFPT Γ-point phonons, permittivity and Born charges with their ground state (20 atoms, 30 k-points, further k-points of its own for the field's response): 62 s on 16 vCPUs (AMD EPYC).", "pydefect, finite-size charge corrections, 46 runs: 2 to 4 s each on 4 vCPUs, summing to 1.9 min.", "Its runs, timed or not, include those on the perfect crystal, and the semilocal search for the defect's structures."]}}